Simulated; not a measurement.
{"formula": "TiIr4Zn3", "space_group": "I4/mmm", "property": "relaxed structure and formation energy", "method": {"name": "r²SCAN", "program": "our DFT code", "known_error": "On alloys and other crystals with few anions or none in our tests, it missed measured formation enthalpies by 0.05 eV per atom and volumes by 1.5% on average. Its competing phases and elements may have used any of our builds. Put on one zero, their energies agreed within 0.13 meV per atom in nine of ten, but about one magnetic run in fifty ended in another state."}, "notes": ["A learned potential took the relaxation's first steps, and DFT finished it. No distortion of lower symmetry was looked for, except any that an order of spins or orbitals brings, so the crystal may be unstable against one.", "The values with spin–orbit coupling rest on a further run, with no atom moved. All the others leave it out. In our tests on six compounds, our DFT code and VASP differed by 0.01 eV per atom on average in the coupling's effect on the formation energy.", "The hull is built from a list of measured and predicted phases of these elements, in the same method. Most of those were relaxed by a learned potential and then loosely by DFT, which in a few left the potential's cell as it was.", "In our tests the cohesive energies of 22 transition metals missed by 0.4 eV per atom on average, and a compound carries its elements' errors in proportion.", "The states at the Fermi level are averaged over about 0.1 eV.", "A label such as Zn1 counts that element's sites, in the structure's order.", "The formation energy is relative to ω-Ti (lower in r²SCAN than its usual form), fcc Ir and hcp Zn.", "Our list of phases has no other structure of this formula, so none was compared."], "values": {"formation_energy_eV_per_atom": -0.514, "energy_above_hull_meV_per_atom": 31, "cohesive_energy_eV_per_atom": 5.21, "band_gap_eV": 0.0, "states_at_fermi_level_per_eV_per_atom": 0.33, "unenhanced_sommerfeld_coefficient_mJ_per_K2_per_mol_of_atoms": 0.78, "density_g_per_cm3": 15.27, "volume_Å3_per_atom": 13.77, "magnetic_order": "none", "formation_energy_with_spin_orbit_eV_per_atom": -0.493, "band_gap_with_spin_orbit_eV": 0.0, "states_at_fermi_level_with_spin_orbit_per_eV_per_atom": 0.36, "dimensions_of_bonding": 3, "is_polar": false, "nearest_neighbours_Å": {"Ir–Zn": 2.59, "Ti–Ir": 2.63}, "neighbours": {"Ti": "8 Ir at 2.63 Å and 6 Zn (4 at 3.02 and 2 at 3.03 Å)", "Ir": "6 Zn (2 at 2.59, 2 at 2.61 and 2 at 2.63 Å), 2 Ti at 2.63 Å and 6 Ir (1 at 2.97, 4 at 3.02 and 1 at 3.06 Å)", "Zn1": "8 Ir at 2.63 Å, 2 Zn at 3.00 Å and 4 Ti at 3.02 Å", "Zn2": "8 Ir (4 at 2.59 and 4 at 2.61 Å), 5 Zn (1 at 3.00 and 4 at 3.02 Å) and 1 Ti at 3.03 Å"}, "lowest_mixture_of_other_formulas": [{"formula": "Ir4Zn9", "space_group": "I4/mmm", "share_of_atoms": 0.5, "formation_energy_eV_per_atom": -0.305, "structure_is_from": "our own calculations"}, {"formula": "TiIr3", "space_group": "Pm-3m", "share_of_atoms": 0.385, "formation_energy_eV_per_atom": -0.782, "structure_is_from": "the Materials Project"}, {"formula": "TiIr2Zn", "space_group": "Fm-3m", "share_of_atoms": 0.115, "formation_energy_eV_per_atom": -0.801, "structure_is_from": "the Materials Project"}], "energy_above_that_mixture_meV_per_atom": 31}, "structure": {"cell": {"a": 4.276, "c": 12.051}, "sites": [["Ti", "2a", 0, 0, 0], ["Ir", "8g", 0, 0.5, 0.1268], ["Zn", "2b", 0, 0, 0.5], ["Zn", "4e", 0, 0, 0.2513]], "relaxed_in": "r²SCAN", "before_relaxation": {"source": "a calculated one from the Alexandria database", "space_group": "I4/mmm", "cell": {"a": 4.311, "c": 12.212}, "sites": [["Ti", "2a", 0, 0, 0], ["Ir", "8g", 0, 0.5, 0.1267], ["Zn", "2b", 0, 0, 0.5], ["Zn", "4e", 0, 0, 0.251]]}}, "notes_on_the_results": {"notes": ["No lower state came from starting with parallel spins."]}, "run_times": {"relaxation_and_ground_state": ["The learned potential PET-MAD, first guess at the structure, which DFT may not use (8 atoms): 10 s on 4 vCPUs (Intel Xeon).", "Our DFT code, r²SCAN single point, 5 runs (8 atoms): from 5 s (256 k-points, light settings) to 10 s (800 k-points) on 4 vCPUs (AMD EPYC), summing to 42 s.", "Our DFT code, r²SCAN relaxation (8 atoms, 400 k-points, 5 steps): 16 s on 4 vCPUs (AMD EPYC).", "Our DFT code, r²SCAN single point with band energies (8 atoms, 400 k-points, bands at 184 k-points): 22 s on 4 vCPUs (AMD EPYC).", "Our DFT code, r²SCAN single point with density of states (8 atoms, 243 k-points, 1,944-point k-mesh for the density of states): 16 s on 4 vCPUs (AMD EPYC).", "Our DFT code, r²SCAN+SOC single point with density of states (8 atoms, 243 k-points, 1,944-point k-mesh for the density of states): 20 s on 16 vCPUs (AMD EPYC).", "Together these used 12 vCPU-minutes."]}}